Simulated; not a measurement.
{"formula": "HoNi2B2", "space_group": "C2/c", "property": "plasma frequency and Fermi velocity", "method": {"name": "r²SCAN", "program": "Our DFT code and BoltzTraP2 26.3.1", "known_error": "In our tests on 28 metals, its plasma frequencies missed the measured ones by 13% in the median and were mostly too high, most of all in the magnets Fe and FeSn, at 1.7 and 2.6 times the measured."}, "notes": ["BoltzTraP2 interpolated the bands from 467 irreducible k-points. The sums over the Fermi surface are at 300 K, without spin–orbit coupling. The plasma frequency is Drude's, unscreened. All electrons are taken to have one mean free path λ, which isn't calculated. Correlations that make electrons heavier are left out.", "The remaining notes are on the crystal's structure and ground state.", "Ho is calculated as trivalent, with its 4f electrons held in the core, so their moment and levels are left out. Its PAW file is pslibrary's, regenerated with an added f projector that was set by agreement with VASP."], "values": {"plasma_frequency_eV": 3.49, "rms_fermi_velocity_1e5_m_per_s": 3.49, "resistivity_times_mean_free_path_1e-16_ohm_m2": 15.5, "lowest_plasma_frequency_eV": 2.67, "highest_plasma_frequency_eV": 4.03, "resistivity_times_mean_free_path_along_best_axis_1e-16_ohm_m2": 12.2, "resistivity_times_mean_free_path_along_worst_axis_1e-16_ohm_m2": 24.6}, "structure": {"cell": {"a": 8.342, "b": 5.22, "c": 6.802, "beta": 126.89}, "sites": [["Ho", "4e", 0, 0.1194, 0.25], ["Ni", "8f", 0.1258, 0.4052, 0.7003], ["B", "8f", 0.1703, 0.3261, 0.0253]], "relaxed_in": "r²SCAN", "starting_structure": "a calculated one from the Materials Project"}, "ground_state": {"method": "r²SCAN", "program": "our DFT code", "energy_above_hull_meV_per_atom": 0, "magnetic_order_without_4f_moments": "none"}, "notes_on_the_results": {"notes": ["The plasma frequency is 4.03 eV along b, 3.64 at 15° from a and 2.67 at 15° from the normal to the ab plane, with a root mean square of 3.49. On their own k-mesh, these sums have 0.45 states per eV and atom at the Fermi level.", "The resistivity times λ is 12.2 × 10⁻¹⁶ Ω m² along b, 14.2 at 12° from a and 24.6 at 12° from the normal to the ab plane, with a harmonic mean of 15.5."]}, "run_times": {"this_property": ["Our DFT code, r²SCAN single point with band energies, 3 runs (10 atoms, 384 k-points): from 10 s (bands at 320 k-points) to 12 s (bands at 467 k-points) on 16 vCPUs, summing to 33 s.", "BoltzTraP2, band interpolation and Boltzmann transport, 2 runs (10 atoms): 5 s (4 bands, 163 irreducible k-points) and 6 s (5 bands, 467 irreducible k-points) on 4 vCPUs (AMD EPYC).", "Together these used 9.5 vCPU-minutes."]}}